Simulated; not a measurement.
{"formula": "Y3BS2", "space_group": "Fddd", "property": "plasma frequency and Fermi velocity", "method": {"name": "r²SCAN", "program": "The DFT code and BoltzTraP2 26.3.1", "known_error": "In our tests on 28 metals, its plasma frequencies missed the measured ones by 13% in the median and were mostly too high, most of all in the magnets Fe and FeSn, at 1.7 and 2.6 times the measured."}, "notes": ["BoltzTraP2 interpolated the bands from 3982 irreducible k-points. The sums over the Fermi surface are at 300 K, without spin–orbit coupling. The plasma frequency is Drude's, unscreened. All electrons are taken to have one mean free path λ, which isn't calculated. Correlations that make electrons heavier are left out."], "caution": "Some of these results are doubtful; see the notes after them.", "values": {"plasma_frequency_eV": 1.1, "rms_fermi_velocity_1e5_m_per_s": 2.32, "resistivity_times_mean_free_path_1e-16_ohm_m2": 111, "lowest_plasma_frequency_eV": 0.94, "highest_plasma_frequency_eV": 1.2, "resistivity_times_mean_free_path_along_best_axis_1e-16_ohm_m2": 91.1, "resistivity_times_mean_free_path_along_worst_axis_1e-16_ohm_m2": 151}, "structure": {"origin_choice": 2, "cell": {"a": 7.834, "b": 11.02, "c": 23.212}, "sites": [["Y", "16e", 0.351, 0.125, 0.125], ["Y", "32h", 0.1142, 0.3633, 0.2128], ["B", "16g", 0.125, 0.125, 0.0413], ["S", "16g", 0.125, 0.125, 0.3778], ["S", "16g", 0.125, 0.125, 0.5445]], "relaxed_in": "r²SCAN", "starting_structure": "a calculated one from the Alexandria database"}, "ground_state": {"method": "r²SCAN", "program": "dft", "energy_above_hull_meV_per_atom": 23, "magnetic_order": "none"}, "notes_on_the_results": {"notes": ["The plasma frequency is 1.20 eV along c, 1.14 along b and 0.94 along a, with a root mean square of 1.10. On their own k-mesh, these sums have 0.18 states per eV and atom at the Fermi level.", "The resistivity times λ is 91.1 × 10⁻¹⁶ Ω m² along c, 105 along b and 151 along a, with a harmonic mean of 111.", "In this method it has few carriers, whose number rests on a slight overlap of the bands, so these figures are only rough.", "The remaining notes are on the crystal's structure and ground state.", "The ground state's bands, in r²SCAN, touch or overlap only slightly, and that functional can close a real gap."]}, "run_times": {"this_property": ["r²SCAN single point with band energies, 15 runs (24 atoms, 96 k-points): from 13 s (bands at 77 k-points) to 1.8 min (bands at 995 k-points) on 16 vCPUs (AMD EPYC), summing to 15 min.", "BoltzTraP2, band interpolation and Boltzmann transport, 5 runs (24 atoms, 10 bands): from 2 s (77 irreducible k-points) to 17 s (1,407 irreducible k-points) on 4 vCPUs (AMD EPYC), summing to 30 s.", "BoltzTraP2, band interpolation and Boltzmann transport (24 atoms, 10 bands, 3,982 irreducible k-points): 47 s on 32 vCPUs (AMD EPYC).", "Together these used 4.4 vCPU-hours."]}}